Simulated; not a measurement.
{"formula": "Hf4ZrN6", "space_group": "Cmcm", "property": "band gap", "method": {"name": "HSE06, without phonons or spin–orbit coupling", "program": "dft", "known_error": "In our tests HSE06 closed several narrow gaps, of up to 0.3 eV, and an optical one of 0.75 eV. A zero can also be false where the real crystal has a lower symmetry."}, "notes": ["The calculation keeps the crystal's symmetry, so it could miss a gap that needs orbitals or charges to order, or atoms to pair."], "values": {"band_gap_eV": 0.0}, "structure": {"cell": {"a": 3.119, "b": 10.516, "c": 15.991}, "sites": [["Hf", "8f", 0, 0.1032, 0.1384], ["Hf", "8f", 0, 0.366, 0.0463], ["Zr", "4c", 0, 0.8549, 0.25], ["N", "4a", 0, 0, 0], ["N", "4c", 0, 0.2056, 0.25], ["N", "8f", 0, 0.2707, 0.5851], ["N", "8f", 0, 0.4599, 0.1655]], "relaxed_in": "r²SCAN", "starting_structure": "a calculated one from the Alexandria database"}, "ground_state": {"method": "r²SCAN", "program": "dft", "energy_above_hull_meV_per_atom": 24, "band_gap_eV": 0.0, "band_gap_with_spin_orbit_eV": 0.0, "magnetic_order": "none"}, "run_times": {"this_property": ["HSE06 single point with band energies (22 atoms, 54 k-points, bands at 6 k-points): 5.0 min on 16 vCPUs (AMD EPYC)."]}}